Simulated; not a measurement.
{"formula": "PmSmY2N4", "space_group": "P2/m", "property": "band gap", "method": {"name": "HSE06, without phonons or spin–orbit coupling", "program": "our DFT code", "known_error": "In our tests on six semiconductors with 4f electrons in the core, HSE06's gap was narrower than the measured one, mostly an edge of absorption, by 0.35 eV on average and by up to 0.6."}, "notes": ["Real 4f levels can lie within the gap, and absorb light below it.", "Coordinates of k are in the reciprocal axes of the conventional cell.", "The remaining notes are on the crystal's structure and ground state.", "Pm and Sm are calculated as trivalent, with their 4f electrons held in the core, so those moments and levels are left out. Their PAW files are pslibrary's, regenerated with an added f projector that was set by agreement with VASP.", "Sm's empty 4f level may really lie below the conduction band, and narrow the gap."], "structure": {"cell": {"a": 6.108, "b": 3.527, "c": 6.112, "beta": 109.46}, "sites": [["Pm", "1a", 0, 0, 0], ["Sm", "1e", 0.5, 0.5, 0], ["Y", "1f", 0, 0.5, 0.5], ["Y", "1g", 0.5, 0, 0.5], ["N", "2m", 0.2485, 0, 0.7428], ["N", "2n", 0.2536, 0.5, 0.258]], "relaxed_in": "r²SCAN", "starting_structure": "a calculated one from the Alexandria database"}, "values": {"band_gap_eV": 0.81, "gap_type": "direct", "valence_top_at": "Γ", "conduction_bottom_at": "Γ", "least_direct_gap_eV": 0.81}, "ground_state": {"method": "r²SCAN", "program": "our DFT code", "energy_above_hull_meV_per_atom": 12, "band_gap_eV": 0.33, "magnetic_order_without_4f_moments": "none"}, "notes_on_the_results": {"notes": ["The conduction bands are as low at the zone-boundary point k = (0.5, 0.5, −0.5), to within 0.01 eV."]}, "run_times": {"this_property": ["Our DFT code, HSE06 single point with band energies (8 atoms, 128 k-points, bands at 1 k-point): 77 s on 16 vCPUs (Intel Xeon)."]}}